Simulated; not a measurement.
{"material": "A free film of non-polar orthorhombic (Pbcn) HfO2 with (110) faces, 2 layers of cations thick, at its crystal's own lattice, bare", "series": ["A free film of non-polar orthorhombic (Pbcn) HfO2 with (110) faces, at its crystal's own lattice, bare. What changes is the thickness.", "A free film of a compound in the phase non-polar orthorhombic (Pbcn) with (110) faces, 2 layers of cations thick, at its crystal's own lattice, bare. What changes is the compound."], "method": "Plane-wave PAW DFT in VASP 6.6.1, with static nuclei and a 600 eV cutoff, on a neutral periodic film of Hf8O16 with 14 Å of vacuum and a dipole correction. It was cut from the crystal's r²SCAN+rVV10 structure (indexed on a cell of 4.899, 5.708 and 5.204 Å at 90.0°, 90.0° and 90.0°), with a face of 5.204 × 7.523 Å at 90.0°. Energies are on a 2×1 k-mesh that is shifted off Γ. Levels are on a 2×2 one with Γ, which can miss a band's edge, and so are HSE06's energies, as differences from r²SCAN+rVV10's. One-shot HSE06 is HSE06's energy and levels on r²SCAN+rVV10's orbitals, without self-consistency. There is no vibrational energy, substrate or electrode. The learned potential PET-MAD, with an electrostatic term of ours, relaxed 393 arrangements of a face on 2 cuts of the crystal, with the inside held, and then 15 whole films. It also relaxed 4 starts made from the forms that like films take at another thickness or strain, in a smaller cell or in a like compound. With steps from PET-MAD, r²SCAN+rVV10 relaxed 1 structure. No larger cell was searched, and no other phase unless this film or a like one fell into it. Every atom was free, with no symmetry. The other functionals' values are single points on that structure and on its crystal's. By our own marks, a film keeps its phase if at most a twentieth of its middle layers' bonds break, as few are new, and as vectors they lie within 0.35 Å of the crystal's on average. A bond that moves by over 1.2 Å counts as broken.", "known_errors": ["r²SCAN+rVV10's bare surface energies, as means over Wulff shapes, against 17 measured on oxides, nearly all by calorimetry on powders: 28% off on average (our mark is 25%), and 7 are too large in size; the changes between them are 79% off (mark 50%), and 37 of 49 go the right way. This missed our marks. The measurements disagree too: monoclinic ZrO2 has 3.45 J/m² by its heat of solution (Radha et al., 2009), and 1.93 by that of adsorbing water (Drazin and Castro, 2015).", "r²SCAN+rVV10's shifts of the outer atoms, against 18 from diffraction on TiO2, Al2O3, MgO and ZnO: 64% off on average (our mark is 40%), and 12 are too large in size; 16 of 18 have the right sign. This missed our marks.", "The crystals' ionisation energies in HSE06, one-shot or self-consistent, against 9 from photoemission on oxides and GaN: 7% off on average (our mark is 10%), and 3 are too large in size; the changes between them are 71% off (mark 50%), and 24 of 27 go the right way. This missed our marks.", "A search with twice the effort, from another seed, found a lower form, by over 0.02 J/m², in 0 of 40 bare films that keep their phase. The largest gain was 0.00 J/m², or 0% of their mean surface energy.", "The records give the forms so found, but a film with no such start may have missed as much.", "In PBEsol, Quantum ESPRESSO's energies for each area differ from VASP's by 1.1% on average, in 82 of our bare films.", "On average over the 348 of our bare HfO2 films that had both, one-shot HSE06 differs from self-consistent HSE06 by 0.3% in the energy for each area, +0.05 eV (+0.6%) in the ionisation energy and +0.13 eV (+2.5%) in the gap.", "Another code, our DFT code, with its own PAW files, puts the polar, antipolar and tetragonal crystals' r²SCAN+rVV10 energies over the monoclinic's within 2.1 meV per cation of VASP's, and within 3.5%."], "thickness_at_the_crystal's_density_nm": 0.74, "r²SCAN+rVV10_phase": "Of the 36 bonds that its middle has as cut, it has broken 0, and it has made 0 new. As vectors they lie 0.23 Å from the crystal's. The coordination there is 5.3. So it keeps its phase.", "energies": {"about": "The film's energy over that of its crystal, for the area of its two faces, so it's their mean.", "surface_energy_J_per_m2": {"r²SCAN+rVV10": 1.727, "r²SCAN": 1.525, "PBEsol": 1.38, "LDA": 1.533, "one-shot HSE06": 1.388, "HSE06": 1.383, "spread_as_percent_of_the_main_value": 20}, "the_compound's_usual_phase": "monoclinic (P2₁/c)", "the_film's_energy_over_that_phase's_crystal_meV_per_cation": {"r²SCAN+rVV10": 1175.5, "r²SCAN": 1024.3, "PBEsol": 975.9, "LDA": 1121.2, "one-shot HSE06": 913.4, "HSE06": 910.5}, "its_own_crystal's_part_of_that_meV_per_cation": {"r²SCAN+rVV10": 120.4, "r²SCAN": 92.7, "PBEsol": 133.1, "LDA": 184.9, "one-shot HSE06": 65.4, "HSE06": 65.5}}, "r²SCAN+rVV10_stress": {"about": "The film's stress beyond its crystal's, as the mean of its two faces. It's positive where a face would shrink, and x is along the cell's first axis.", "surface_stress_N_per_m": {"xx": -3.37, "yy": -0.37, "xy": -0.01}}, "levels_eV": {"the_top's_vacuum_over_the_bottom's": {"r²SCAN+rVV10": 0.0, "r²SCAN": 0.0, "PBEsol": 0.0, "LDA": 0.0, "HSE06": 0.0}, "about_the_edges": "Against the vacuum beside each face. The film's own edges are its last filled and first empty levels, wherever in the film they lie. The crystal's edges are those of the bulk, placed by the mean potential at the middle layers' cations, so they leave out surface states and confinement.", "the_film's_own_edges": {"r²SCAN+rVV10": {"top": {"ionisation_energy": 7.06, "electron_affinity": 1.93}, "bottom": {"ionisation_energy": 7.06, "electron_affinity": 1.93}, "gap": 5.13}, "one-shot HSE06": {"top": {"ionisation_energy": 7.81, "electron_affinity": 1.67}, "bottom": {"ionisation_energy": 7.81, "electron_affinity": 1.67}, "gap": 6.14}, "HSE06": {"top": {"ionisation_energy": 7.77, "electron_affinity": 1.73}, "bottom": {"ionisation_energy": 7.77, "electron_affinity": 1.73}, "gap": 6.04}}, "the_crystal's_edges": {"r²SCAN+rVV10": {"top": {"ionisation_energy": 7.13, "electron_affinity": 1.75}, "bottom": {"ionisation_energy": 7.13, "electron_affinity": 1.75}, "gap": 5.39}, "one-shot HSE06": {"top": {"ionisation_energy": 7.87, "electron_affinity": 1.28}, "bottom": {"ionisation_energy": 7.87, "electron_affinity": 1.28}, "gap": 6.59}, "HSE06": {"top": {"ionisation_energy": 7.84, "electron_affinity": 1.36}, "bottom": {"ionisation_energy": 7.84, "electron_affinity": 1.36}, "gap": 6.48}}}, "r²SCAN+rVV10_structure": {"about": "Coordinations are Hoppe's effective ones, with their weighted bond lengths. An anion's charge is Bader's, with its hydrogens'. A face's anions are those down to 1.2 Å under its outer layer of cations.", "space_group_within_0.05_A": "P2_1/c", "its_cut_leaves_two_like_faces": true, "the_crystal": {"coordination": 5.9, "bond_A": 2.081, "bader_charge_e": 2.67, "anions": ["8 O on 3 cations at 2.09 Å, -1.33 e"]}, "layers_of_cations_from_the_top": {"coordination": [5.3, 5.3], "bond_A": [2.048, 2.048], "bader_charge_e": [2.6, 2.6]}, "spacings_between_them_A": [3.679], "their_changes_from_the_crystal's_percent": [-1.1], "each_face's_anions_and_any_foreign_ones_inside": {"top": ["2 O on 2 cations at 1.97 Å, -1.24 e", "4 O on 3 cations at 2.08 Å, -1.34 e"], "bottom": ["2 O on 2 cations at 1.97 Å, -1.24 e", "4 O on 3 cations at 2.08 Å, -1.34 e"]}, "cell_A": [[5.204, 0.0, 0.0], [0.0, 7.523, 0.0], [0.0, 0.0, 20.1]], "fractional_positions": {"O": "0.5449 0.0826 0.6511; 0.9544 0.5839 0.6509; 0.0692 0.1961 0.6207; 0.4293 0.6960 0.6205; 0.5841 0.3907 0.5695; 0.9148 0.8908 0.5692; 0.4149 0.0036 0.5280; 0.0832 0.5031 0.5279; 0.9147 0.1612 0.4721; 0.5829 0.6608 0.4720; 0.0831 0.7736 0.4308; 0.4137 0.2737 0.4306; 0.5685 0.9683 0.3795; 0.9286 0.4683 0.3793; 0.0435 0.0805 0.3491; 0.4530 0.5818 0.3489", "Hf": "0.2642 0.9411 0.6146; 0.2341 0.4412 0.6145; 0.7395 0.1440 0.5686; 0.7588 0.6442 0.5684; 0.2390 0.0201 0.4316; 0.2583 0.5203 0.4314; 0.7637 0.2232 0.3855; 0.7336 0.7233 0.3854"}}, "run_times": ["a crystal's r²SCAN+rVV10 relaxation in VASP, with steps from PET-MAD, 3 runs (12 to 24 atoms): 415 to 482 s each on 16 vCPUs (AMD EPYC).", "a search of the faces with the learned potential PET-MAD, 3 runs (24 atoms): 85 to 164 s each on 16 vCPUs (AMD EPYC).", "a film's r²SCAN+rVV10 relaxation in VASP, with steps from PET-MAD (24 atoms): 394 s on 8 vCPUs (AMD EPYC).", "relaxations with the learned potential PET-MAD, 2 runs (24 atoms): 21 to 29 s each on 8 vCPUs (AMD EPYC, Intel Xeon).", "a film's single points in VASP, in r²SCAN+rVV10, r²SCAN, PBEsol and the LDA, with Bader's charges by critic2 (24 atoms): 479 s on 8 vCPUs (AMD EPYC).", "a film's one-shot HSE06 single point in VASP, after one in r²SCAN+rVV10 (24 atoms): 361 s on 16 vCPUs (Intel Xeon).", "a film's HSE06 single point in VASP, after one in r²SCAN+rVV10 (24 atoms): 934 s on 16 vCPUs (Intel Xeon).", "a crystal's single points in VASP, in r²SCAN+rVV10, r²SCAN, PBEsol and the LDA, with Bader's charges by critic2 (12 atoms): 213 s on 8 vCPUs (AMD EPYC).", "a crystal's one-shot HSE06 single point in VASP, after one in r²SCAN+rVV10, 3 runs (12 atoms): 135 to 192 s each on 8 vCPUs (AMD EPYC).", "a crystal's HSE06 single point in VASP, after one in r²SCAN+rVV10, 3 runs (12 atoms): 583 to 1,011 s each on 32 vCPUs (AMD EPYC).", "a crystal's single points in VASP, in r²SCAN+rVV10, r²SCAN, PBEsol and the LDA, with Bader's charges by critic2, 2 runs (12 atoms): 176 to 228 s each on 16 vCPUs (AMD EPYC).", "a crystal's r²SCAN+rVV10 relaxation in VASP, with steps from PET-MAD, 6 runs (12 atoms): 264 to 519 s each on 8 vCPUs (AMD EPYC)."]}